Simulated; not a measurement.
{"formula": "HfTi2As2", "space_group": "P4/mbm", "property": "plasma frequency and Fermi velocity", "method": {"name": "r²SCAN", "program": "Our DFT code and BoltzTraP2 26.3.1", "known_error": "In our tests on 28 metals, its plasma frequencies missed the measured ones by 13% in the median and were mostly too high, most of all in the magnets Fe and FeSn, at 1.7 and 2.6 times the measured."}, "notes": ["BoltzTraP2 interpolated the bands from 315 irreducible k-points. The sums over the Fermi surface are at 300 K, without spin–orbit coupling. The plasma frequency is Drude's, unscreened. All electrons are taken to have one mean free path λ, which isn't calculated. Correlations that make electrons heavier are left out."], "structure": {"cell": {"a": 7.05, "c": 3.399}, "sites": [["Hf", "2a", 0, 0, 0], ["Ti", "4h", 0.1486, 0.6486, 0.5], ["As", "4g", 0.3542, 0.8542, 0]], "relaxed_in": "r²SCAN", "starting_structure": "a calculated one from the Alexandria database"}, "values": {"plasma_frequency_eV": 2.5, "rms_fermi_velocity_1e5_m_per_s": 3.06, "resistivity_times_mean_free_path_1e-16_ohm_m2": 27.4, "lowest_plasma_frequency_eV": 2.38, "highest_plasma_frequency_eV": 2.55, "resistivity_times_mean_free_path_along_best_axis_1e-16_ohm_m2": 26.5, "resistivity_times_mean_free_path_along_worst_axis_1e-16_ohm_m2": 27.9}, "ground_state": {"method": "r²SCAN", "program": "our DFT code", "energy_above_hull_meV_per_atom": 106, "magnetic_order": "none"}, "repeats": [{"of": "a sum over the Fermi surface", "report": ["Fermi surface at 300 K, on the structure that our DFT code relaxed, by BoltzTraP2 on VASP's bands in r²SCAN without spin–orbit coupling.", "The plasma frequency is 2.55 eV in the ab plane and 2.38 along c, with a root mean square of 2.49. The root-mean-square velocity is 3.06 × 10⁵ m/s. On its own k-mesh and at 300 K, this sum has 0.43 states per eV and atom at the Fermi level.", "With one mean free path for all electrons, the resistivity times that path is 27.9 × 10⁻¹⁶ Ω m² in the ab plane and 26.5 along c, with a harmonic mean of 27.4.", "Each run chooses its own uniform k-mesh, which here has 3,388 points, so part of any difference from another run may be the mesh's."], "run_times": {"this_calculation": ["BoltzTraP2, band interpolation and Boltzmann transport, 3 runs (10 atoms, 6 bands): from 3 s (60 irreducible k-points) to 3 s (315 irreducible k-points) on 4 vCPUs (AMD EPYC), summing to 9 s."]}}], "notes_on_the_results": {"notes": ["The plasma frequency is 2.55 eV in the ab plane and 2.38 along c, with a root mean square of 2.50. On their own k-mesh, these sums have 0.43 states per eV and atom at the Fermi level.", "The resistivity times λ is 27.9 × 10⁻¹⁶ Ω m² in the ab plane and 26.5 along c, with a harmonic mean of 27.4."]}, "run_times": {"this_property": ["Our DFT code, r²SCAN single point with band energies (10 atoms, 252 k-points, bands at 60 k-points): 25 s on 4 vCPUs (Intel Xeon).", "Our DFT code, r²SCAN single point with band energies, 4 runs (10 atoms, 252 k-points): from 18 s (bands at 130 k-points) to 28 s (bands at 320 k-points) on 16 vCPUs (Intel Xeon), summing to 85 s.", "BoltzTraP2, band interpolation and Boltzmann transport, 3 runs (10 atoms, 6 bands): from 3 s (60 irreducible k-points) to 3 s (315 irreducible k-points) on 4 vCPUs (AMD EPYC), summing to 9 s.", "Together these used 25 vCPU-minutes."]}}